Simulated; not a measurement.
{"material": "amorphous Zn₀.₆Ti₀.₄O₁.₄ on 4H-SiC", "family": "amorphous insulators on GaN and silicon carbide", "design": {"channel": "4H-SiC", "host": "Zn", "guest": "Ti", "share": 0.4, "nitrogen": 0}, "what": "one periodic stack of amorphous Zn₀.₆Ti₀.₄O₁.₄ and 4H-SiC(0001), with two interfaces", "formula": "Ti18Zn27C120H24O75Si120", "method": "Quenched from the melt with the learned potential PET-MAD, and partly relaxed in r²SCAN with the channel's inner planes held. The barriers use this stack's line-up, HSE06 edges for the channel, and dielectric-dependent PBE0 edges for the vibrating glass. The channel is two mirrored halves, whose backs are capped with hydrogen and face each other across a gap.", "check_against_measurements": {"summary": "Barriers for holes were compared with 18 photoemission values from three groups, mostly of simple oxides on GaN. A change of insulator within one group's values was 0.63 eV off, against 1.03 eV for predicting no change, but among the metal oxides alone it was hardly better than predicting no change. Barriers for electrons failed the same check (1.6 eV off, no better than no change), and oxynitrides, the interface's own dipole and the other properties are unchecked.", "properties": {"barrier for holes": {"bar": "missed, with an error in a change of 0.63 eV, where 0.5 was allowed and predicting no change gives 1.03", "least_change_taken_as_resolved": "0.65 eV"}}, "failed": {"barrier for electrons": "an error in a change of 1.63 eV, against a bar of 0.50 and 1.60 for predicting no change"}}, "known_limit": "Against 12 measured cases on GaN and SiC, ten of this method's conduction edges were within about 0.8 eV, as often high as low. MgO's was about 3 eV too low, and that of an oxide of Al and Ti 1.5 eV too high. So a change in the barrier for electrons between insulators was no better than predicting none.", "caveats": ["By our own rule, a cell is partly crystallised if its cations' strongest Bragg peak is over half a perfect crystal's. Glassy ones have 0.15 to 0.4 of it, and some lie between.", "The hybrid's gaps of these glasses can miss those of real films by about 2 eV either way. Silica's is 9.9 eV against a measured 8.9 (Afanas'ev and Stesmans, 2000), and MgO's barriers on GaN are 2.3 eV for holes and 0.1 for electrons, against a measured 1.2 and 2.8 (Supardan and colleagues, 2019)."], "quench_ps": 14.1, "partly_crystallised": false, "strongest_bragg_peak_of_the_cations": 0.329, "barriers_ev": {"electrons": 0.04, "holes": 1.623}, "r2scan_gap_at_one_k_point_ev": 1.841, "largest_force_left_ev_angstrom": 0.234, "structure_from_learned_potential": {"lattice_angstrom": [[9.228, 5.328, 0.0], [-9.228, 5.328, 0.0], [0.0, 0.0, 44.849]], "sites_fractional": [["Si", 0.0029, 0.5028, 0.6129], ["Si", 0.1659, 0.8346, 0.6118], ["Si", 0.0026, 0.0038, 0.6117], ["Si", 0.1706, 0.339, 0.6108], ["Si", 0.3376, 0.6727, 0.6106], ["Si", 0.3355, 0.1754, 0.6118], ["Si", 0.5009, 0.5068, 0.6101], ["Si", 0.6676, 0.8365, 0.6105], ["Si", 0.5042, 0.0051, 0.6121], ["Si", 0.6692, 0.3355, 0.611], ["Si", 0.8355, 0.6701, 0.611], ["Si", 0.8384, 0.1725, 0.6137], ["C", 0.1682, 0.6691, 0.5979], ["C", 0.3353, 0.005, 0.5989], ["C", 0.1683, 0.1706, 0.597], ["C", 0.3354, 0.5052, 0.5963], ["C", 0.5022, 0.8387, 0.5968], ["C", 0.5026, 0.3387, 0.5975], ["C", 0.669, 0.6703, 0.5967], ["C", 0.8356, 0.0047, 0.5985], ["C", 0.6709, 0.1697, 0.5979], ["C", 0.8369, 0.5028, 0.5975], ["C", 0.0012, 0.8368, 0.5971], ["C", 0.0021, 0.337, 0.598], ["Si", 0.1664, 0.6667, 0.5554], ["Si", 0.3335, 0.0009, 0.5557], ["Si", 0.1668, 0.1671, 0.5551], ["Si", 0.3335, 0.5007, 0.5546], ["Si", 0.5002, 0.8344, 0.5549], ["Si", 0.5002, 0.3341, 0.5551], ["Si", 0.6671, 0.6672, 0.5548], ["Si", 0.8338, 0.0013, 0.5556], ["Si", 0.6678, 0.167, 0.5555], ["Si", 0.8343, 0.5004, 0.5553], ["Si", 0.0001, 0.8339, 0.5551], ["Si", 0.9999, 0.3339, 0.5556], ["C", 0.1667, 0.5, 0.541], ["C", 0.3333, 0.8333, 0.541], ["C", 0.1667, 1.0, 0.541], ["C", 0.3333, 0.3333, 0.541], ["C", 0.5, 0.6667, 0.541], ["C", 0.5, 0.1667, 0.541], ["C", 0.6667, 0.5, 0.541], ["C", 0.8333, 0.8333, 0.541], ["C", 0.6667, 1.0, 0.541], ["C", 0.8333, 0.3333, 0.541], ["C", 0.0, 0.6667, 0.541], ["C", 0.0, 0.1667, 0.541], ["Si", 0.1667, 0.5, 0.4988], ["Si", 0.3333, 0.8333, 0.4988], ["Si", 0.1667, 1.0, 0.4988], ["Si", 0.3333, 0.3333, 0.4988], ["Si", 0.5, 0.6667, 0.4988], ["Si", 0.5, 0.1667, 0.4988], ["Si", 0.6667, 0.5, 0.4988], ["Si", 0.8333, 0.8333, 0.4988], ["Si", 0.6667, 1.0, 0.4988], ["Si", 0.8333, 0.3333, 0.4988], ["Si", 0.0, 0.6667, 0.4988], ["Si", 0.0, 0.1667, 0.4988], ["C", 0.1667, 0.6667, 0.4847], ["C", 0.3333, 0.0, 0.4847], ["C", 0.1667, 0.1667, 0.4847], ["C", 0.3333, 0.5, 0.4847], ["C", 0.5, 0.8333, 0.4847], ["C", 0.5, 0.3333, 0.4847], ["C", 0.6667, 0.6667, 0.4847], ["C", 0.8333, 0.0, 0.4847], ["C", 0.6667, 0.1667, 0.4847], ["C", 0.8333, 0.5, 0.4847], ["C", 0.0, 0.8333, 0.4847], ["C", 0.0, 0.3333, 0.4847], ["Si", 0.1667, 0.6667, 0.4426], ["Si", 0.3333, 0.0, 0.4426], ["Si", 0.1667, 0.1667, 0.4426], ["Si", 0.3333, 0.5, 0.4426], ["Si", 0.5, 0.8333, 0.4426], ["Si", 0.5, 0.3333, 0.4426], ["Si", 0.6667, 0.6667, 0.4426], ["Si", 0.8333, 0.0, 0.4426], ["Si", 0.6667, 0.1667, 0.4426], ["Si", 0.8333, 0.5, 0.4426], ["Si", 0.0, 0.8333, 0.4426], ["Si", 0.0, 0.3333, 0.4426], ["C", 1.0, 0.5, 0.4287], ["C", 0.1667, 0.8333, 0.4287], ["C", 0.0, 0.0, 0.4287], ["C", 0.1667, 0.3333, 0.4287], ["C", 0.3333, 0.6667, 0.4287], ["C", 0.3333, 0.1667, 0.4287], ["C", 0.5, 0.5, 0.4287], ["C", 0.6667, 0.8333, 0.4287], ["C", 0.5, 1.0, 0.4287], ["C", 0.6667, 0.3333, 0.4287], ["C", 0.8333, 0.6667, 0.4287], ["C", 0.8333, 0.1667, 0.4287], ["Si", 1.0, 0.5, 0.3865], ["Si", 0.1667, 0.8333, 0.3865], ["Si", 0.0, 0.0, 0.3865], ["Si", 0.1667, 0.3333, 0.3865], ["Si", 0.3333, 0.6667, 0.3865], ["Si", 0.3333, 0.1667, 0.3865], ["Si", 0.5, 0.5, 0.3865], ["Si", 0.6667, 0.8333, 0.3865], ["Si", 0.5, 1.0, 0.3865], ["Si", 0.6667, 0.3333, 0.3865], ["Si", 0.8333, 0.6667, 0.3865], ["Si", 0.8333, 0.1667, 0.3865], ["C", 0.1667, 0.6667, 0.3724], ["C", 0.3333, 0.0, 0.3724], ["C", 0.1667, 0.1667, 0.3724], ["C", 0.3333, 0.5, 0.3724], ["C", 0.5, 0.8333, 0.3724], ["C", 0.5, 0.3333, 0.3724], ["C", 0.6667, 0.6667, 0.3724], ["C", 0.8333, 0.0, 0.3724], ["C", 0.6667, 0.1667, 0.3724], ["C", 0.8333, 0.5, 0.3724], ["C", 0.0, 0.8333, 0.3724], ["C", 0.0, 0.3333, 0.3724], ["H", 0.1667, 0.6667, 0.3486], ["H", 0.3333, 0.0, 0.3486], ["H", 0.1667, 0.1667, 0.3486], ["H", 0.3333, 0.5, 0.3486], ["H", 0.5, 0.8333, 0.3486], ["H", 0.5, 0.3333, 0.3486], ["H", 0.6667, 0.6667, 0.3486], ["H", 0.8333, 0.0, 0.3486], ["H", 0.6667, 0.1667, 0.3486], ["H", 0.8333, 0.5, 0.3486], ["H", 0.0, 0.8333, 0.3486], ["H", 0.0, 0.3333, 0.3486], ["Si", 0.9981, 0.5006, 0.0003], ["Si", 0.1652, 0.8388, 0.0015], ["Si", 0.9989, 0.0022, 0.999], ["Si", 0.1645, 0.3358, 0.9993], ["Si", 0.3336, 0.6703, 0.0002], ["Si", 0.3341, 0.1745, 0.0011], ["Si", 0.5002, 0.5026, 0.0014], ["Si", 0.6677, 0.8394, 0.0011], ["Si", 0.4976, 0.0068, 0.999], ["Si", 0.6655, 0.3339, 0.9992], ["Si", 0.8283, 0.6653, 0.9988], ["Si", 0.8337, 0.168, 0.9987], ["C", 0.1661, 0.6696, 0.0134], ["C", 0.3313, 0.0046, 0.0144], ["C", 0.1644, 0.1692, 0.0138], ["C", 0.3316, 0.5026, 0.0138], ["C", 0.4981, 0.8375, 0.0134], ["C", 0.5015, 0.337, 0.0148], ["C", 0.6661, 0.6703, 0.0144], ["C", 0.835, 0.0037, 0.014], ["C", 0.6675, 0.1682, 0.0134], ["C", 0.8325, 0.5011, 0.0135], ["C", 0.9962, 0.834, 0.0134], ["C", 0.9986, 0.3352, 0.0136], ["Si", 0.1667, 0.667, 0.0561], ["Si", 0.3332, 0.001, 0.0563], ["Si", 0.166, 0.167, 0.056], ["Si", 0.3329, 0.5004, 0.0561], ["Si", 0.4996, 0.8342, 0.0559], ["Si", 0.5005, 0.3338, 0.0564], ["Si", 0.6669, 0.6673, 0.0562], ["Si", 0.834, 0.0009, 0.056], ["Si", 0.667, 0.1669, 0.0556], ["Si", 0.8329, 0.4999, 0.0558], ["Si", 0.9989, 0.8335, 0.0559], ["Si", 0.9994, 0.3333, 0.0559], ["C", 0.1667, 0.5, 0.0701], ["C", 0.3333, 0.8333, 0.0701], ["C", 0.1667, 1.0, 0.0701], ["C", 0.3333, 0.3333, 0.0701], ["C", 0.5, 0.6667, 0.0701], ["C", 0.5, 0.1667, 0.0701], ["C", 0.6667, 0.5, 0.0701], ["C", 0.8333, 0.8333, 0.0701], ["C", 0.6667, 1.0, 0.0701], ["C", 0.8333, 0.3333, 0.0701], ["C", 0.0, 0.6667, 0.0701], ["C", 0.0, 0.1667, 0.0701], ["Si", 0.1667, 0.5, 0.1123], ["Si", 0.3333, 0.8333, 0.1123], ["Si", 0.1667, 1.0, 0.1123], ["Si", 0.3333, 0.3333, 0.1123], ["Si", 0.5, 0.6667, 0.1123], ["Si", 0.5, 0.1667, 0.1123], ["Si", 0.6667, 0.5, 0.1123], ["Si", 0.8333, 0.8333, 0.1123], ["Si", 0.6667, 1.0, 0.1123], ["Si", 0.8333, 0.3333, 0.1123], ["Si", 0.0, 0.6667, 0.1123], ["Si", 0.0, 0.1667, 0.1123], ["C", 0.1667, 0.6667, 0.1263], ["C", 0.3333, 0.0, 0.1263], ["C", 0.1667, 0.1667, 0.1263], ["C", 0.3333, 0.5, 0.1263], ["C", 0.5, 0.8333, 0.1263], ["C", 0.5, 0.3333, 0.1263], ["C", 0.6667, 0.6667, 0.1263], ["C", 0.8333, 0.0, 0.1263], ["C", 0.6667, 0.1667, 0.1263], ["C", 0.8333, 0.5, 0.1263], ["C", 0.0, 0.8333, 0.1263], ["C", 0.0, 0.3333, 0.1263], ["Si", 0.1667, 0.6667, 0.1684], ["Si", 0.3333, 0.0, 0.1684], ["Si", 0.1667, 0.1667, 0.1684], ["Si", 0.3333, 0.5, 0.1684], ["Si", 0.5, 0.8333, 0.1684], ["Si", 0.5, 0.3333, 0.1684], ["Si", 0.6667, 0.6667, 0.1684], ["Si", 0.8333, 0.0, 0.1684], ["Si", 0.6667, 0.1667, 0.1684], ["Si", 0.8333, 0.5, 0.1684], ["Si", 0.0, 0.8333, 0.1684], ["Si", 0.0, 0.3333, 0.1684], ["C", 1.0, 0.5, 0.1823], ["C", 0.1667, 0.8333, 0.1823], ["C", 0.0, 0.0, 0.1823], ["C", 0.1667, 0.3333, 0.1823], ["C", 0.3333, 0.6667, 0.1823], ["C", 0.3333, 0.1667, 0.1823], ["C", 0.5, 0.5, 0.1823], ["C", 0.6667, 0.8333, 0.1823], ["C", 0.5, 1.0, 0.1823], ["C", 0.6667, 0.3333, 0.1823], ["C", 0.8333, 0.6667, 0.1823], ["C", 0.8333, 0.1667, 0.1823], ["Si", 1.0, 0.5, 0.2246], ["Si", 0.1667, 0.8333, 0.2246], ["Si", 0.0, 0.0, 0.2246], ["Si", 0.1667, 0.3333, 0.2246], ["Si", 0.3333, 0.6667, 0.2246], ["Si", 0.3333, 0.1667, 0.2246], ["Si", 0.5, 0.5, 0.2246], ["Si", 0.6667, 0.8333, 0.2246], ["Si", 0.5, 1.0, 0.2246], ["Si", 0.6667, 0.3333, 0.2246], ["Si", 0.8333, 0.6667, 0.2246], ["Si", 0.8333, 0.1667, 0.2246], ["C", 0.1667, 0.6667, 0.2386], ["C", 0.3333, 0.0, 0.2386], ["C", 0.1667, 0.1667, 0.2386], ["C", 0.3333, 0.5, 0.2386], ["C", 0.5, 0.8333, 0.2386], ["C", 0.5, 0.3333, 0.2386], ["C", 0.6667, 0.6667, 0.2386], ["C", 0.8333, 0.0, 0.2386], ["C", 0.6667, 0.1667, 0.2386], ["C", 0.8333, 0.5, 0.2386], ["C", 0.0, 0.8333, 0.2386], ["C", 0.0, 0.3333, 0.2386], ["H", 0.1667, 0.6667, 0.2625], ["H", 0.3333, 0.0, 0.2625], ["H", 0.1667, 0.1667, 0.2625], ["H", 0.3333, 0.5, 0.2625], ["H", 0.5, 0.8333, 0.2625], ["H", 0.5, 0.3333, 0.2625], ["H", 0.6667, 0.6667, 0.2625], ["H", 0.8333, 0.0, 0.2625], ["H", 0.6667, 0.1667, 0.2625], ["H", 0.8333, 0.5, 0.2625], ["H", 0.0, 0.8333, 0.2625], ["H", 0.0, 0.3333, 0.2625], ["Zn", 0.3836, 0.3961, 0.7803], ["Zn", 0.0523, 0.5959, 0.8066], ["Ti", 0.1596, 0.6791, 0.9453], ["O", 0.3361, 0.1877, 0.9647], ["O", 0.8484, 0.1668, 0.9622], ["Ti", 0.1835, 0.878, 0.7221], ["Zn", 0.0468, 0.2464, 0.7922], ["O", 0.5545, 0.363, 0.9166], ["Ti", 0.6387, 0.498, 0.726], ["O", 0.1111, 0.369, 0.8286], ["O", 0.381, 0.222, 0.7891], ["O", 0.3603, 0.6798, 0.8628], ["O", 0.3294, 0.4129, 0.9006], ["O", 0.3166, 0.0876, 0.913], ["Zn", 0.3333, 0.356, 0.9412], ["O", 0.8128, 0.6496, 0.9628], ["O", 0.3311, 0.5257, 0.6932], ["O", 0.6506, 0.8232, 0.6469], ["O", 0.3511, 0.9783, 0.8084], ["O", 0.1764, 0.2172, 0.6968], ["O", 0.0567, 0.0622, 0.7834], ["Zn", 0.5111, 0.6844, 0.9464], ["O", 0.6207, 0.3558, 0.751], ["O", 0.7051, 0.8556, 0.7482], ["O", 0.4877, 0.0253, 0.9635], ["O", 0.8501, 0.1837, 0.6508], ["O", 0.3304, 0.1922, 0.6486], ["O", 0.3311, 0.9814, 0.695], ["O", 0.9994, 0.9995, 0.962], ["Zn", 0.3091, 0.5165, 0.7352], ["O", 0.553, 0.8763, 0.7971], ["Ti", 0.3203, 0.3446, 0.6749], ["Zn", 0.8647, 0.9326, 0.7935], ["O", 0.1798, 0.8126, 0.762], ["Zn", 0.967, 0.1252, 0.6752], ["O", 0.8629, 0.703, 0.8434], ["Zn", 0.6621, 0.4959, 0.6658], ["Zn", 0.753, 0.0637, 0.7389], ["O", 0.3513, 0.6796, 0.6472], ["Ti", 0.983, 0.3647, 0.8588], ["O", 0.6189, 0.655, 0.9162], ["Zn", 0.7343, 0.3881, 0.7879], ["O", 0.0022, 0.3463, 0.8972], ["O", 0.1833, 0.3484, 0.6471], ["Ti", 0.6967, 0.0629, 0.8166], ["O", 0.542, 0.9846, 0.8499], ["Ti", 0.3526, 0.828, 0.8435], ["O", 0.163, 0.8382, 0.9641], ["O", 0.8397, 0.5943, 0.9008], ["O", 0.6343, 0.1857, 0.8035], ["Ti", 0.8241, 0.8231, 0.7187], ["O", 0.1977, 0.8288, 0.86], ["O", 0.0221, 0.8677, 0.7044], ["Ti", 0.563, 0.7226, 0.7741], ["Ti", 0.5178, 0.1756, 0.9352], ["Ti", 0.9811, 0.6919, 0.873], ["O", 0.3315, 0.6754, 0.9621], ["Ti", 0.5164, 0.6995, 0.6733], ["O", 0.928, 0.5, 0.7754], ["Zn", 0.9978, 0.3272, 0.9387], ["O", 0.659, 0.3301, 0.9632], ["O", 0.1151, 0.6709, 0.7069], ["O", 0.8297, 0.6638, 0.6474], ["O", 0.6226, 0.415, 0.8216], ["O", 0.0123, 0.5063, 0.9629], ["Ti", 0.8215, 0.8642, 0.8677], ["Zn", 0.1876, 0.5815, 0.6753], ["Zn", 0.8264, 0.9905, 0.9399], ["O", 0.4701, 0.9946, 0.7483], ["O", 0.8205, 0.6778, 0.7407], ["Zn", 0.1998, 0.0041, 0.7841], ["O", 0.4962, 0.5148, 0.6473], ["Zn", 0.9822, 0.668, 0.6723], ["O", 0.8011, 0.4864, 0.7004], ["O", 0.6687, 0.8499, 0.9649], ["O", 0.1215, 0.686, 0.9096], ["Zn", 0.405, 0.2968, 0.8863], ["O", 0.6844, 0.1428, 0.7057], ["O", 0.3682, 0.1755, 0.8533], ["O", 0.1633, 0.34, 0.9628], ["O", 0.8291, 0.1152, 0.7837], ["O", 0.0027, 0.8904, 0.8828], ["O", 0.7856, 0.9644, 0.8977], ["Zn", 0.1789, 0.0051, 0.6671], ["O", 0.3822, 0.6965, 0.758], ["Zn", 0.7909, 0.3096, 0.6762], ["O", 0.5043, 0.8292, 0.6975], ["Zn", 0.2971, 0.5471, 0.8272], ["O", 0.4982, 0.5068, 0.965], ["Ti", 0.4656, 0.1828, 0.8193], ["O", 0.496, 0.3882, 0.6982], ["O", 0.5162, 0.5473, 0.7501], ["Zn", 0.2178, 0.0038, 0.8761], ["Zn", 0.4536, 0.1695, 0.7457], ["O", 0.669, 0.6885, 0.6968], ["O", 0.6668, 0.3333, 0.6473], ["O", 0.9894, 0.5404, 0.8496], ["O", 0.0101, 0.0087, 0.6482], ["Ti", 0.6976, 0.5464, 0.929], ["Ti", 0.3718, 0.853, 0.7746], ["O", 0.5159, 0.0111, 0.6487], ["Zn", 0.1119, 0.149, 0.738], ["O", 0.6331, 0.6905, 0.8589], ["Ti", 0.5128, 0.9988, 0.689], ["O", 0.8122, 0.2064, 0.8483], ["O", 0.197, 0.3465, 0.7604], ["Zn", 0.4617, 0.6006, 0.8847], ["O", 0.8238, 0.9675, 0.8361], ["O", 0.0066, 0.5055, 0.6503], ["O", 0.6208, 0.1436, 0.9109], ["O", 0.2572, 0.7007, 0.8101], ["O", 0.4654, 0.5605, 0.8084], ["O", 0.1527, 0.8273, 0.6481], ["Ti", 0.6665, 0.6041, 0.8265], ["O", 0.7291, 0.7284, 0.7948], ["Zn", 0.6926, 0.0716, 0.882], ["Zn", 0.9456, 0.5743, 0.7353], ["Zn", 0.1699, 0.0161, 0.9427], ["O", 0.9084, 0.0419, 0.7164], ["O", 0.2438, 0.0663, 0.7406]]}, "structure_after_r2scan": {"lattice_angstrom": [[9.228, 5.328, 0.0], [-9.228, 5.328, 0.0], [0.0, 0.0, 44.849]], "sites_fractional": [["Si", 0.002, 0.4982, 0.6117], ["Si", 0.164, 0.8326, 0.6114], ["Si", 0.999, 0.9982, 0.6112], ["Si", 0.1684, 0.3311, 0.611], ["Si", 0.3366, 0.6676, 0.6104], ["Si", 0.3334, 0.1684, 0.6109], ["Si", 0.499, 0.5, 0.6102], ["Si", 0.6653, 0.8312, 0.6108], ["Si", 0.4997, 0.9998, 0.6097], ["Si", 0.6659, 0.3317, 0.6105], ["Si", 0.8351, 0.6653, 0.6115], ["Si", 0.8317, 0.167, 0.6127], ["C", 0.168, 0.6667, 0.5978], ["C", 0.3322, 0.0002, 0.5975], ["C", 0.1659, 0.1648, 0.5968], ["C", 0.3332, 0.4995, 0.5965], ["C", 0.5009, 0.8335, 0.5965], ["C", 0.4999, 0.3339, 0.5969], ["C", 0.6676, 0.6657, 0.5973], ["C", 0.832, 1.0, 0.5981], ["C", 0.6671, 0.1662, 0.5969], ["C", 0.8353, 0.4988, 0.5973], ["C", 0.9986, 0.8324, 0.5968], ["C", 0.0003, 0.3314, 0.598], ["Si", 0.1667, 0.6666, 0.5553], ["Si", 0.3327, 0.0001, 0.5551], ["Si", 0.1664, 0.1662, 0.555], ["Si", 0.3331, 0.4997, 0.5548], ["Si", 0.5001, 0.8332, 0.5547], ["Si", 0.4997, 0.3334, 0.5549], ["Si", 0.6671, 0.6665, 0.555], ["Si", 0.833, 0.0001, 0.5554], ["Si", 0.6672, 0.1667, 0.555], ["Si", 0.8341, 0.4999, 0.5552], ["Si", 0.9995, 0.8331, 0.555], ["Si", 0.9998, 0.3328, 0.5554], ["C", 0.1667, 0.5, 0.541], ["C", 0.3333, 0.8333, 0.541], ["C", 0.1667, 1.0, 0.541], ["C", 0.3333, 0.3333, 0.541], ["C", 0.5, 0.6667, 0.541], ["C", 0.5, 0.1667, 0.541], ["C", 0.6667, 0.5, 0.541], ["C", 0.8333, 0.8333, 0.541], ["C", 0.6667, 1.0, 0.541], ["C", 0.8333, 0.3333, 0.541], ["C", 0.0, 0.6667, 0.541], ["C", 0.0, 0.1667, 0.541], ["Si", 0.1667, 0.5, 0.4988], ["Si", 0.3333, 0.8333, 0.4988], ["Si", 0.1667, 1.0, 0.4988], ["Si", 0.3333, 0.3333, 0.4988], ["Si", 0.5, 0.6667, 0.4988], ["Si", 0.5, 0.1667, 0.4988], ["Si", 0.6667, 0.5, 0.4988], ["Si", 0.8333, 0.8333, 0.4988], ["Si", 0.6667, 1.0, 0.4988], ["Si", 0.8333, 0.3333, 0.4988], ["Si", 0.0, 0.6667, 0.4988], ["Si", 0.0, 0.1667, 0.4988], ["C", 0.1667, 0.6667, 0.4847], ["C", 0.3333, 0.0, 0.4847], ["C", 0.1667, 0.1667, 0.4847], ["C", 0.3333, 0.5, 0.4847], ["C", 0.5, 0.8333, 0.4847], ["C", 0.5, 0.3333, 0.4847], ["C", 0.6667, 0.6667, 0.4847], ["C", 0.8333, 0.0, 0.4847], ["C", 0.6667, 0.1667, 0.4847], ["C", 0.8333, 0.5, 0.4847], ["C", 0.0, 0.8333, 0.4847], ["C", 0.0, 0.3333, 0.4847], ["Si", 0.1667, 0.6667, 0.4426], ["Si", 0.3333, 0.0, 0.4426], ["Si", 0.1667, 0.1667, 0.4426], ["Si", 0.3333, 0.5, 0.4426], ["Si", 0.5, 0.8333, 0.4426], ["Si", 0.5, 0.3333, 0.4426], ["Si", 0.6667, 0.6667, 0.4426], ["Si", 0.8333, 0.0, 0.4426], ["Si", 0.6667, 0.1667, 0.4426], ["Si", 0.8333, 0.5, 0.4426], ["Si", 0.0, 0.8333, 0.4426], ["Si", 0.0, 0.3333, 0.4426], ["C", 1.0, 0.5, 0.4287], ["C", 0.1667, 0.8333, 0.4287], ["C", 0.0, 0.0, 0.4287], ["C", 0.1667, 0.3333, 0.4287], ["C", 0.3333, 0.6667, 0.4287], ["C", 0.3333, 0.1667, 0.4287], ["C", 0.5, 0.5, 0.4287], ["C", 0.6667, 0.8333, 0.4287], ["C", 0.5, 1.0, 0.4287], ["C", 0.6667, 0.3333, 0.4287], ["C", 0.8333, 0.6667, 0.4287], ["C", 0.8333, 0.1667, 0.4287], ["Si", 1.0, 0.5, 0.3865], ["Si", 0.1667, 0.8333, 0.3865], ["Si", 0.0, 0.0, 0.3865], ["Si", 0.1667, 0.3333, 0.3865], ["Si", 0.3333, 0.6667, 0.3865], ["Si", 0.3333, 0.1667, 0.3865], ["Si", 0.5, 0.5, 0.3865], ["Si", 0.6667, 0.8333, 0.3865], ["Si", 0.5, 1.0, 0.3865], ["Si", 0.6667, 0.3333, 0.3865], ["Si", 0.8333, 0.6667, 0.3865], ["Si", 0.8333, 0.1667, 0.3865], ["C", 0.1667, 0.6667, 0.3724], ["C", 0.3333, 0.0, 0.3724], ["C", 0.1667, 0.1667, 0.3724], ["C", 0.3333, 0.5, 0.3724], ["C", 0.5, 0.8333, 0.3724], ["C", 0.5, 0.3333, 0.3724], ["C", 0.6667, 0.6667, 0.3724], ["C", 0.8333, 0.0, 0.3724], ["C", 0.6667, 0.1667, 0.3724], ["C", 0.8333, 0.5, 0.3724], ["C", 0.0, 0.8333, 0.3724], ["C", 0.0, 0.3333, 0.3724], ["H", 0.1667, 0.6667, 0.3486], ["H", 0.3333, 0.0, 0.3486], ["H", 0.1667, 0.1667, 0.3486], ["H", 0.3333, 0.5, 0.3486], ["H", 0.5, 0.8333, 0.3486], ["H", 0.5, 0.3333, 0.3486], ["H", 0.6667, 0.6667, 0.3486], ["H", 0.8333, 0.0, 0.3486], ["H", 0.6667, 0.1667, 0.3486], ["H", 0.8333, 0.5, 0.3486], ["H", 0.0, 0.8333, 0.3486], ["H", 0.0, 0.3333, 0.3486], ["Si", 0.9984, 0.4967, 0.0009], ["Si", 0.166, 0.8355, 0.0014], ["Si", 0.9999, 0.0001, 0.9994], ["Si", 0.1666, 0.3337, 0.9998], ["Si", 0.3375, 0.668, 0.0002], ["Si", 0.3348, 0.1713, 0.0009], ["Si", 0.5012, 0.5001, 0.0007], ["Si", 0.6679, 0.8364, 0.0011], ["Si", 0.4989, 0.0042, 0.9994], ["Si", 0.6668, 0.3332, 0.9989], ["Si", 0.8298, 0.6629, 0.9988], ["Si", 0.8335, 0.1655, 0.9995], ["C", 0.1679, 0.6669, 0.0132], ["C", 0.3318, 0.0017, 0.0143], ["C", 0.1659, 0.1671, 0.0139], ["C", 0.3339, 0.5006, 0.0139], ["C", 0.4997, 0.836, 0.0137], ["C", 0.5022, 0.3349, 0.0144], ["C", 0.6669, 0.6677, 0.014], ["C", 0.8351, 0.001, 0.0141], ["C", 0.6678, 0.1675, 0.0135], ["C", 0.8335, 0.4991, 0.0136], ["C", 0.9974, 0.8318, 0.0133], ["C", 0.9998, 0.3325, 0.014], ["Si", 0.167, 0.6667, 0.0561], ["Si", 0.3331, 0.0005, 0.0562], ["Si", 0.1662, 0.1666, 0.056], ["Si", 0.3334, 0.5001, 0.0561], ["Si", 0.4997, 0.8338, 0.056], ["Si", 0.5006, 0.3335, 0.0562], ["Si", 0.6669, 0.6667, 0.056], ["Si", 0.8339, 0.0003, 0.0561], ["Si", 0.6669, 0.1669, 0.0557], ["Si", 0.8329, 0.4994, 0.0559], ["Si", 0.999, 0.833, 0.0558], ["Si", 0.9996, 0.3327, 0.0561], ["C", 0.1667, 0.5, 0.0701], ["C", 0.3333, 0.8333, 0.0701], ["C", 0.1667, 1.0, 0.0701], ["C", 0.3333, 0.3333, 0.0701], ["C", 0.5, 0.6667, 0.0701], ["C", 0.5, 0.1667, 0.0701], ["C", 0.6667, 0.5, 0.0701], ["C", 0.8333, 0.8333, 0.0701], ["C", 0.6667, 1.0, 0.0701], ["C", 0.8333, 0.3333, 0.0701], ["C", 0.0, 0.6667, 0.0701], ["C", 0.0, 0.1667, 0.0701], ["Si", 0.1667, 0.5, 0.1123], ["Si", 0.3333, 0.8333, 0.1123], ["Si", 0.1667, 1.0, 0.1123], ["Si", 0.3333, 0.3333, 0.1123], ["Si", 0.5, 0.6667, 0.1123], ["Si", 0.5, 0.1667, 0.1123], ["Si", 0.6667, 0.5, 0.1123], ["Si", 0.8333, 0.8333, 0.1123], ["Si", 0.6667, 1.0, 0.1123], ["Si", 0.8333, 0.3333, 0.1123], ["Si", 0.0, 0.6667, 0.1123], ["Si", 0.0, 0.1667, 0.1123], ["C", 0.1667, 0.6667, 0.1263], ["C", 0.3333, 0.0, 0.1263], ["C", 0.1667, 0.1667, 0.1263], ["C", 0.3333, 0.5, 0.1263], ["C", 0.5, 0.8333, 0.1263], ["C", 0.5, 0.3333, 0.1263], ["C", 0.6667, 0.6667, 0.1263], ["C", 0.8333, 0.0, 0.1263], ["C", 0.6667, 0.1667, 0.1263], ["C", 0.8333, 0.5, 0.1263], ["C", 0.0, 0.8333, 0.1263], ["C", 0.0, 0.3333, 0.1263], ["Si", 0.1667, 0.6667, 0.1684], ["Si", 0.3333, 0.0, 0.1684], ["Si", 0.1667, 0.1667, 0.1684], ["Si", 0.3333, 0.5, 0.1684], ["Si", 0.5, 0.8333, 0.1684], ["Si", 0.5, 0.3333, 0.1684], ["Si", 0.6667, 0.6667, 0.1684], ["Si", 0.8333, 0.0, 0.1684], ["Si", 0.6667, 0.1667, 0.1684], ["Si", 0.8333, 0.5, 0.1684], ["Si", 0.0, 0.8333, 0.1684], ["Si", 0.0, 0.3333, 0.1684], ["C", 1.0, 0.5, 0.1823], ["C", 0.1667, 0.8333, 0.1823], ["C", 0.0, 0.0, 0.1823], ["C", 0.1667, 0.3333, 0.1823], ["C", 0.3333, 0.6667, 0.1823], ["C", 0.3333, 0.1667, 0.1823], ["C", 0.5, 0.5, 0.1823], ["C", 0.6667, 0.8333, 0.1823], ["C", 0.5, 1.0, 0.1823], ["C", 0.6667, 0.3333, 0.1823], ["C", 0.8333, 0.6667, 0.1823], ["C", 0.8333, 0.1667, 0.1823], ["Si", 1.0, 0.5, 0.2246], ["Si", 0.1667, 0.8333, 0.2246], ["Si", 0.0, 0.0, 0.2246], ["Si", 0.1667, 0.3333, 0.2246], ["Si", 0.3333, 0.6667, 0.2246], ["Si", 0.3333, 0.1667, 0.2246], ["Si", 0.5, 0.5, 0.2246], ["Si", 0.6667, 0.8333, 0.2246], ["Si", 0.5, 1.0, 0.2246], ["Si", 0.6667, 0.3333, 0.2246], ["Si", 0.8333, 0.6667, 0.2246], ["Si", 0.8333, 0.1667, 0.2246], ["C", 0.1667, 0.6667, 0.2386], ["C", 0.3333, 0.0, 0.2386], ["C", 0.1667, 0.1667, 0.2386], ["C", 0.3333, 0.5, 0.2386], ["C", 0.5, 0.8333, 0.2386], ["C", 0.5, 0.3333, 0.2386], ["C", 0.6667, 0.6667, 0.2386], ["C", 0.8333, 0.0, 0.2386], ["C", 0.6667, 0.1667, 0.2386], ["C", 0.8333, 0.5, 0.2386], ["C", 0.0, 0.8333, 0.2386], ["C", 0.0, 0.3333, 0.2386], ["H", 0.1667, 0.6667, 0.2625], ["H", 0.3333, 0.0, 0.2625], ["H", 0.1667, 0.1667, 0.2625], ["H", 0.3333, 0.5, 0.2625], ["H", 0.5, 0.8333, 0.2625], ["H", 0.5, 0.3333, 0.2625], ["H", 0.6667, 0.6667, 0.2625], ["H", 0.8333, 0.0, 0.2625], ["H", 0.6667, 0.1667, 0.2625], ["H", 0.8333, 0.5, 0.2625], ["H", 0.0, 0.8333, 0.2625], ["H", 0.0, 0.3333, 0.2625], ["Zn", 0.3836, 0.3451, 0.7831], ["Zn", 0.029, 0.5668, 0.8122], ["Ti", 0.1662, 0.6692, 0.9476], ["O", 0.3372, 0.1808, 0.9643], ["O", 0.8451, 0.1639, 0.963], ["Ti", 0.162, 0.8407, 0.7255], ["Zn", 0.0567, 0.1943, 0.7955], ["O", 0.5461, 0.346, 0.9163], ["Ti", 0.6298, 0.4454, 0.7288], ["O", 0.1182, 0.3099, 0.8324], ["O", 0.3836, 0.1765, 0.7946], ["O", 0.3788, 0.6483, 0.8628], ["O", 0.3249, 0.3832, 0.8991], ["O", 0.3082, 0.0602, 0.9135], ["Zn", 0.3318, 0.3477, 0.9408], ["O", 0.8155, 0.6435, 0.9628], ["O", 0.3264, 0.4944, 0.694], ["O", 0.6533, 0.8193, 0.6477], ["O", 0.35, 0.9282, 0.8105], ["O", 0.1861, 0.1728, 0.698], ["O", 0.0541, 0.0047, 0.7844], ["Zn", 0.5281, 0.6799, 0.9445], ["O", 0.617, 0.3055, 0.7533], ["O", 0.694, 0.8043, 0.7541], ["O", 0.4903, 0.0207, 0.9638], ["O", 0.8264, 0.1663, 0.6498], ["O", 0.327, 0.1777, 0.6476], ["O", 0.298, 0.9363, 0.6954], ["O", 0.0008, 0.9975, 0.9624], ["Zn", 0.3144, 0.4723, 0.7368], ["O", 0.5404, 0.8162, 0.8036], ["Ti", 0.3221, 0.3138, 0.6763], ["Zn", 0.8641, 0.8843, 0.7995], ["O", 0.1802, 0.7693, 0.7631], ["Zn", 0.8589, 0.0247, 0.6704], ["O", 0.902, 0.6269, 0.837], ["Zn", 0.6698, 0.4939, 0.6682], ["Zn", 0.6481, 0.9452, 0.7318], ["O", 0.3513, 0.6664, 0.6472], ["Ti", 0.9905, 0.3048, 0.8624], ["O", 0.6417, 0.6474, 0.9148], ["Zn", 0.7376, 0.3246, 0.7888], ["O", 0.0009, 0.2777, 0.9008], ["O", 0.1824, 0.3363, 0.6475], ["Ti", 0.6971, 0.0121, 0.8207], ["O", 0.5318, 0.9554, 0.8534], ["Ti", 0.3544, 0.7896, 0.8449], ["O", 0.1626, 0.8297, 0.9639], ["O", 0.8406, 0.5491, 0.9031], ["O", 0.6339, 0.1293, 0.8042], ["Ti", 0.8013, 0.7847, 0.7227], ["O", 0.1948, 0.784, 0.8621], ["O", 0.0106, 0.8702, 0.7149], ["Ti", 0.5521, 0.6647, 0.782], ["Ti", 0.5136, 0.1637, 0.9354], ["Ti", 0.9916, 0.6371, 0.8764], ["O", 0.3381, 0.6707, 0.962], ["Ti", 0.5132, 0.6759, 0.6733], ["O", 0.9251, 0.463, 0.7776], ["Zn", 0.001, 0.3222, 0.9408], ["O", 0.6621, 0.3343, 0.9624], ["O", 0.0808, 0.6511, 0.7085], ["O", 0.8367, 0.657, 0.6481], ["O", 0.6283, 0.3566, 0.8236], ["O", 0.0129, 0.4985, 0.9635], ["Ti", 0.8011, 0.8129, 0.8775], ["Zn", 0.1782, 0.5023, 0.6677], ["Zn", 0.831, 0.9934, 0.942], ["O", 0.4847, 0.9388, 0.7532], ["O", 0.7999, 0.6245, 0.7407], ["Zn", 0.2107, 0.968, 0.7879], ["O", 0.4962, 0.504, 0.6475], ["Zn", 0.9974, 0.6551, 0.6699], ["O", 0.7782, 0.437, 0.702], ["O", 0.6685, 0.8454, 0.9649], ["O", 0.1278, 0.652, 0.9109], ["Zn", 0.3884, 0.2549, 0.8865], ["O", 0.6156, 0.1032, 0.7038], ["O", 0.3605, 0.1262, 0.8554], ["O", 0.1682, 0.3381, 0.9633], ["O", 0.8426, 0.0657, 0.7947], ["O", 0.9838, 0.8307, 0.8828], ["O", 0.7734, 0.9387, 0.9017], ["Zn", 0.1598, 0.998, 0.6703], ["O", 0.378, 0.6442, 0.7617], ["Zn", 0.7446, 0.2662, 0.677], ["O", 0.497, 0.8044, 0.6982], ["Zn", 0.2874, 0.5019, 0.8295], ["O", 0.5001, 0.5007, 0.964], ["Ti", 0.4721, 0.1365, 0.8233], ["O", 0.4894, 0.3577, 0.6981], ["O", 0.5086, 0.4962, 0.7525], ["Zn", 0.2064, 0.9564, 0.8776], ["Zn", 0.4747, 0.1119, 0.7456], ["O", 0.6561, 0.6601, 0.6964], ["O", 0.6593, 0.3285, 0.6465], ["O", 0.0064, 0.4837, 0.8574], ["O", 0.9973, 0.9974, 0.6477], ["Ti", 0.7007, 0.5182, 0.9311], ["Ti", 0.357, 0.792, 0.778], ["O", 0.4995, 0.9978, 0.646], ["Zn", 0.1387, 0.1116, 0.7399], ["O", 0.6574, 0.6206, 0.8609], ["Ti", 0.47, 0.9539, 0.6845], ["O", 0.8115, 0.1589, 0.8512], ["O", 0.1971, 0.2951, 0.7617], ["Zn", 0.4755, 0.5612, 0.8833], ["O", 0.8037, 0.8974, 0.8432], ["O", 0.0121, 0.4982, 0.6488], ["O", 0.6157, 0.1336, 0.9105], ["O", 0.2402, 0.65, 0.8127], ["O", 0.4553, 0.5085, 0.8108], ["O", 0.15, 0.8304, 0.6476], ["Ti", 0.7057, 0.553, 0.8287], ["O", 0.7293, 0.6774, 0.7982], ["Zn", 0.6838, 0.0443, 0.8849], ["Zn", 0.931, 0.5351, 0.7378], ["Zn", 0.1684, 0.0071, 0.944], ["O", 0.8205, 0.9704, 0.7103], ["O", 0.2684, 0.0326, 0.7449]]}, "definitions": "The barrier for holes is the channel's valence edge less the insulator's, and that for electrons is the insulator's conduction edge less the channel's. By our own rule, the glass's valence edge passes over one filled level for every 20 anions, which in oxides usually puts it 0.2 to 0.7 eV under the highest, and with nitrogen can put it further. Its conduction edge passes over up to as many empty levels that are spread over fewer than ten atoms.", "run_times": ["r²SCAN and HSE06 on the channel's crystal (8 atoms): 8 s on 16 vCPUs (Intel Xeon).", "melt, quench and vibrations of the glass with PET-MAD, 6 runs (120 atoms): 2,623 to 2,769 s each on 4 vCPUs (AMD EPYC).", "r²SCAN relaxation of the glass in the DFT code, 6 runs (120 atoms): 228 to 1,535 s each on 16 vCPUs (AMD EPYC, Intel Xeon).", "levels of the glass in the DFT code, once with HSE06 and twice with dielectric-dependent PBE0, 6 runs (120 atoms): 412 to 1,030 s each on 16 vCPUs (AMD EPYC, Intel Xeon).", "melt and quench of the insulator on the channel with PET-MAD, 10 runs (288 atoms): 1,038 to 1,662 s each on 16 vCPUs (AMD EPYC).", "r²SCAN relaxation of the stack in the DFT code, 10 runs (384 atoms): 211 to 889 s each on 16 vCPUs (AMD EPYC, Intel Xeon)."]}